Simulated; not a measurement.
{"formula": "Zn2P2O7", "space_group": "C2/m", "property": "point defect", "of": {"defect": "O vacancy", "site": ["O", "8j", 0.2224, 0.153, 0.222]}, "method": {"name": "r²SCAN supercell at one k-point, searched from several starting structures in PBEsol, corrected for its size, and set against HSE06's band edges", "program": "VASP 6.6.1, with our DFT code for the band edges and the permittivity, and pydefect 0.10.1 for the correction", "known_error": "Seven anion vacancies' levels were 0.6 eV from measured ones on average; formation energies were 0.5 eV off for Schottky and Frenkel pairs, nearly all in halides, and a like calculation of neutral oxygen vacancies was 0.8 eV off."}, "notes": ["The remaining notes are on the crystal's structure and ground state.", "A real form can lie above another if it is made at high pressure or temperature. DFT can also misrank two forms, as r²SCAN puts rutile above anatase, and hcp Co above bcc.", "The gap in r²SCAN is typically 20 to 30% too narrow, by our tests."], "caution": "Some of these results are doubtful; see the notes after them.", "values": {"host_band_gap_eV": 5.93, "stable_charges": [2, 0], "further_charges_may_be_stable": true, "transition_levels": [{"charges": "+2/0", "above_valence_band_eV": 2.97, "below_conduction_band_eV": 2.97}], "formation_energy_with_fermi_level_at_valence_band_top_eV": {"+2": -4.62, "+1": -0.95, "0": 1.31}, "formation_energy_with_fermi_level_in_mid_gap_eV": 1.31, "growth_for_these_energies": {"favours_the_defect": "most", "chemical_potentials_from_elements_at_0_K_eV": {"O": -3.2}, "in_equilibrium_with": ["solid Zn₃(PO₄)₂ from the Materials Project", "solid ZnP₂ from the Materials Project"]}, "opposite_growth": {"chemical_potentials_from_elements_at_0_K_eV": {"O": -1.1}, "in_equilibrium_with": ["O₂ gas at 1000 K and 1 bar"], "adds_to_formation_energy_eV": 2.1}}, "structure": {"cell": {"a": 6.563, "b": 8.263, "c": 4.513, "beta": 104.86}, "sites": [["Zn", "4g", 0, 0.3094, 0], ["P", "4i", 0.2157, 0, 0.4071], ["O", "2c", 0, 0, 0.5], ["O", "4i", 0.382, 0, 0.7136], ["O", "8j", 0.2224, 0.153, 0.222]], "relaxed_in": "r²SCAN", "starting_structure": "a calculated one from the Materials Project"}, "ground_state": {"method": "r²SCAN", "program": "our DFT code", "energy_above_hull_meV_per_atom": 10, "magnetic_order": "none"}, "notes_on_the_results": {"notes": ["Charges from +2 to 0 were calculated, in a supercell of 88 atoms whose images lie 9.7 Å apart. There, at one k-point, VASP relaxed eight defect structures with PBEsol, and then, with r²SCAN, the best at each charge that the defect held. A relaxation stops, often at its first step in the second functional, once it is predicted to gain under 4 meV more in the first or 8 meV in the second, and that gain is counted. One that runs out of steps may have up to 50 meV left. The size correction (after Kumagai and Oba) uses a static permittivity of 8 to 27 by axis. Of three sites it is on the one that is lowest at a charge of +2, by 0.33 and 2.21 eV in PBEsol. Its other charges were started only there, and on another site its levels may differ.", "Aligned by the mean electrostatic potential, HSE06's valence-band top lies 0.95 eV below r²SCAN's, and its conduction-band bottom 0.44 eV above r²SCAN's, whose gap is 4.54 eV with the supercell's settings. Unless it is said below, a deep level stays put while those edges move, so its depth changes by that edge's shift.", "The level (+2/0) takes more than one electron at once (negative U), and there the charge +1 lies 0.70 eV higher.", "At a charge of +2, one P atom nearby moves 1.2 Å away from the site, and then has 4 O at 1.49 to 1.65 Å. At a charge of 0, its nearest P (at first 1.52 Å away) moves about 0.15 Å inwards.", "At a charge of 0 at least one starting structure didn't settle, or rearranged the whole cell, and is left out. No run was made at a negative charge, since the search stops where PBEsol shows no level of the defect's own for more electrons, so such a state isn't ruled out.", "A separate search, for the crystal's neutral vacancies, which our DFT code relaxed from a learned potential's guesses, found this defect lower, with a formation energy at the valence-band top of 0.73 eV at a charge of 0, though perhaps on another site. So a stable charge or a level may be missing or wrong here.", "O₂ is taken as no richer than at 1000 K and 1 bar, and all else is at 0 K. With the Fermi level less than 2.31 eV above the valence-band top its energy is below zero, so it would form until it had pushed the Fermi level back.", "Only the nearest neighbours are listed, so longer bonds may be left out. HSE06 often makes so wide a gap too narrow, by a few tenths of an eV or, in the widest, by over 2 eV, so levels may lie further from one edge or both than is given, and one just inside the true gap may be missed. The edges' error also passes into the formation energies of charged states, and of those with a shallow or localised carrier.", "The remaining notes are on the crystal's structure and ground state.", "The crystal lies 10 meV per atom above another structure of this formula, one from the Materials Project in space group Pbcm."]}, "run_times": {"this_property": ["Our DFT code, r²SCAN single point (11 atoms, 80 k-points): 6 s on 4 vCPUs (Intel Xeon).", "Our DFT code, HSE06 single point with band energies (11 atoms, 48 k-points, bands at 1 k-point): 12 s on 16 vCPUs (Intel Xeon).", "Our DFT code, r²SCAN single point with band energies (11 atoms, 192 k-points, bands at 4 k-points): 8 s on 4 vCPUs (Intel Xeon).", "Our DFT code, r²SCAN DFPT Γ-point phonons, permittivity and Born charges with their ground state (11 atoms, 80 k-points): 1.7 min on 16 vCPUs (Intel Xeon).", "pydefect, finite-size charge corrections, 8 runs: 2 to 3 s each on 4 vCPUs (AMD EPYC), summing to 19 s.", "Its runs, timed or not, include those on the perfect crystal, and any on an element, but not those behind its hull of competing phases."]}}